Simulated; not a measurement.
{"title": "SiH₂Cl₂(g) → SiHCl₂* + H*, at two neighbouring rebonded atoms at a step's foot (bare Ge and bare Ge) on otherwise H-covered Si(001)-2×1 with rebonded SB steps", "sort": "dissociative adsorption", "process": "epitaxy on Si from the vapour, or its doping, pretreatment or contamination", "equation": "SiH₂Cl₂(g) → SiHCl₂* + H*", "surface": "H-covered Si(001)-2×1 with rebonded SB steps: a strip of the top layer, three dimers long, that repeats every eight surface spacings. The steps cross its dimer rows, and the lower terrace's first atoms are bonded to their edges. Each dangling bond bears H, except at the reacting site. The site is two neighbouring rebonded atoms at a step's foot (Ge and Ge), which are bare. What it costs to uncover a site isn't counted. In the equation, * marks a group on the surface.", "molecules": ["dichlorosilane"], "series": [{"series": "dissociative adsorption, as the face changes (reaction: SiH₂Cl₂(g) → SiHCl₂* + H*; crystal: Si; cover of the other sites: H; site's atoms: Ge and Ge)", "what_changes": "the face", "here": "(001)-2×1 with rebonded SB steps, at two neighbouring rebonded atoms at a step's foot (bare Ge and bare Ge)"}, {"series": "dissociative adsorption, as the site's atoms change (reaction: SiH₂Cl₂(g) → SiHCl₂* + H*; crystal: Si; face: (001)-2×1 with rebonded SB steps; cover of the other sites: H; site: two neighbouring rebonded atoms at a step's foot)", "what_changes": "the site's atoms", "here": "at two neighbouring rebonded atoms at a step's foot (bare Ge and bare Ge)"}, {"series": "dissociative adsorption, as the reaction changes (crystal: Si; face: (001)-2×1 with rebonded SB steps; cover of the other sites: H; at two neighbouring rebonded atoms at a step's foot (bare Ge and bare Ge))", "what_changes": "the reaction", "here": "SiH₂Cl₂(g) → SiHCl₂* + H*"}], "method": {"slab": "The slab has 7 atomic layers, and was built at the bulk's r²SCAN+rVV10 lattice constants. Its lowest two layers are held, as is the underside's ending of H. The top's reconstruction and cover were chosen, and weren't tested against others. For this record DFT relaxed all but the 128 held atoms of the slab's 294 (Ge₂Si₂₀₂H₉₀), in a periodic cell of 15.37 by 30.75 Å at 90° (4.73 nm²) that is 27.5 Å high.", "dft": "Plane-wave PAW DFT in our DFT code, with a cutoff of 510 eV (around which the plane waves fade out), the single k-point (0.25, 0.25), Gaussian smearing of 0.02 eV and a dipole correction. Each gas is one molecule in a box, at the same cutoff. Structures were converged on r²SCAN+rVV10's own forces, to 0.03 eV/Å unless a doubt says otherwise, by our optimiser, in which a learned potential only chooses the next point. Each energy is then a single point with a search for lower electronic states, magnetic ones included. The values in HSE06-D3(BJ), rev-vdW-DF2 and RPBE are such single points on r²SCAN+rVV10's structures, and not those methods' own minima or saddles. RPBE has no dispersion term, so can put a state that dispersion binds, as it does a large adsorbed molecule, far too high.", "search": "Paths were searched with the potential PET-MAD (PET-MAD-S 1.6, learned from r²SCAN without spin), with D3(BJ) added. From 2 choices of reacting atoms it relaxed 105 poses with the bonds half made, tried to climb from 16 of them to saddles, and drove the bonds from 10 other starts, and found 14 paths, repeats included. DFT puts this surface lowest with opposed spins on its two bare atoms, but the potential knows no spin and searched on the closed shell's structure, so a radical's route could have been missed. 2 of the lowest paths were then tried in DFT. The record gives one that runs downhill from the gas if there is one, and otherwise the lowest, preferring those without side reactions. A lower path, or another reaction altogether, may exist. Any barrier between the gas and the path's start wasn't searched for in DFT.", "zero_point_terms": "They are harmonic, from the vibrations of 12 atoms at and around the reacting bonds, with all the others held. Each is for r²SCAN+rVV10's own states, and needn't suit a method whose value is between others."}, "known_errors": ["This sort of step missed our check against measurements. Against 3 measured activation energies of hydrides' and HCl's sticking on Si(001) and Ge(001), with zero-point terms added and the lowest of our mechanisms for each, r²SCAN+rVV10 was off by 0.33 eV on average (98% of their mean size), and too low in each. On the same structures the error was 0.26 eV (77%) in HSE06-D3(BJ), 0.21 eV (62%) in rev-vdW-DF2, 0.19 eV (57%) in RPBE. An apparent activation energy of sticking is only a rough measure of the saddle's energy from the gas.", "In 94 random steps of this kind, a second search with two to four times the tries found a path more than 0.1 eV lower, or one with no barrier, in 6, where barriers averaged 1.0 eV. Six slower ones hadn't ended, and neither search can find a mechanism that wasn't among its routes.", "On our structures, mostly of non-metals, VASP's single points repeated 133 of r²SCAN+rVV10's barriers to 0.008 eV on average (1% of their mean size), and 159 reaction energies to 0.012 eV (1%). A finer k-mesh moved such values by under 0.01 eV on average (under 1%), and by 0.17 eV at most.", "Energies are electronic ones, extrapolated to no smearing, with no zero-point, thermal or entropy terms and no spin–orbit coupling. They hold for this slab and coverage, and the slab's size wasn't varied for this case."], "reacting_bonds": {"site_and_mechanism": "SiHCl₂ goes to a surface Ge atom and H to the other", "bonds_to_form": ["Si295–Ge23", "H298–Ge24"], "bonds_to_break": ["Si295–H298"]}, "outcome": "No barrier was found along this path. DFT followed it downhill to the reacted state. It starts 0.35 eV below the reactants apart, with the gas's nearest atom 2.7 Å from one of the surface's. That took a rough scan of the bonds' lengths out of a shallow minimum, which rose by no more than 0.03 eV.", "values": [{"quantity": "barrier from the path's start to its end", "definition": "No saddle was found, in r²SCAN+rVV10. The other methods didn't test that.", "eV": {"r²SCAN+rVV10": 0.0}}, {"quantity": "adsorption energy", "definition": "The energy of the path's start less that of the reactants apart. It's negative where the gas binds, before it reacts. Only places near the reacting sites were searched.", "eV": {"r²SCAN+rVV10": -0.35, "HSE06-D3(BJ)": -0.5, "rev-vdW-DF2": -0.42, "RPBE": 0.17}, "agreement": "The slab's 3 methods with dispersion agree on the sign, and span 0.15 eV, or 43% of r²SCAN+rVV10's value. RPBE, without dispersion, has the opposite sign to r²SCAN+rVV10.", "zero_point_term_to_add_eV": {"r²SCAN+rVV10": 0.0}}, {"quantity": "reaction energy", "definition": "The energy of the path's end less that of the reactants apart. It's negative where the step releases energy. The product is the minimum in which this path ends, and may not be the lowest.", "eV": {"r²SCAN+rVV10": -2.14, "HSE06-D3(BJ)": -2.34, "rev-vdW-DF2": -2.0, "RPBE": -1.35}, "agreement": "The slab's 3 methods with dispersion agree on the sign, and span 0.34 eV, or 16% of r²SCAN+rVV10's value. RPBE, without dispersion, has the same sign as r²SCAN+rVV10.", "zero_point_term_to_add_eV": {"r²SCAN+rVV10": 0.01}}], "notes": ["In rev-vdW-DF2 the atoms' moments differ much from r²SCAN+rVV10's in the path's start."], "states": {"about": "All of these are r²SCAN+rVV10's, unless a key names another method. An atom's number is its place in the cell, and a bonded neighbour is any atom within about 1.3 times the sum of the covalent radii, which at a saddle can be a mere contact. Energies count from the surface before the step, with any arriving gas far away. Stiff vibrations are the harmonic ones above 1300 cm⁻¹, of the atoms around the reacting bonds alone. Bader's charges are left out where their basins were doubtful, and on a slab with covalent bonds between like atoms, where their signs can mislead. Löwdin's are on another scale, and are too positive by the electrons that their orbitals miss, as their mean shows. Atoms' moments are Hirshfeld's. A slab's gap and edges are those of the whole thin slab at its k-points, surface states and underside included, so they aren't the material's own. Those points omit Γ, so they can overstate even the slab's gap, and serve only to compare states. Where a molecule has no bound empty level, its LUMO is a state of its box. The dipole is the whole cell's, and is positive where its positive end is on top.", "in_order": [{"state": "the surface before the step", "is": "a minimum", "bonded_neighbours_Å": {"Ge23": "Si55 2.43, Si54 2.44, Si27 2.58", "Ge24": "Si55 2.43, Si56 2.44, Si28 2.58"}, "loewdin_charges_e": {"Ge23": -0.03, "Ge24": -0.03, "mean of all atoms": 0.04}, "moments_muB": {"cell": 0.0, "Ge23": 0.52, "Ge24": -0.52}, "gap_eV": {"r²SCAN+rVV10": 1.04, "HSE06-D3(BJ)": 1.38}, "band_edges_from_the_vacuum_eV": {"r²SCAN+rVV10": {"highest_filled": -5.06, "lowest_empty": -4.02}, "HSE06-D3(BJ)": {"highest_filled": -5.23, "lowest_empty": -3.85}}, "dipole_e_Å": 0.46}, {"state": "the arriving gas", "is": "a molecule of SiH₂Cl₂", "lengths_Å": {"Si295–H298": 1.47}, "stiff_vibrations_per_cm": [2268, 2280], "bonded_neighbours_Å": {"Si295": "H298 1.47, H299 1.47, Cl296 2.04, Cl297 2.04", "H298": "Si295 1.47"}, "loewdin_charges_e": {"Si295": 0.97, "H298": -0.08, "mean of all atoms": 0.07}, "homo_lumo_gap_eV": {"r²SCAN+rVV10": 7.38, "HSE06-D3(BJ)": 8.03}}, {"state": "the path's start", "is": "a minimum", "energy_eV": -0.35, "lengths_Å": {"Si295–Ge23": 3.52, "H298–Ge24": 2.71, "Si295–H298": 1.48}, "stiff_vibrations_per_cm": [2208, 2271], "bonded_neighbours_Å": {"Ge23": "Si55 2.42, Si54 2.44, Si27 2.58", "Ge24": "Si55 2.42, Si56 2.44, Si28 2.58", "Si295": "H299 1.47, H298 1.48, Cl297 2.04, Cl296 2.05", "H298": "Si295 1.48"}, "loewdin_charges_e": {"Ge23": -0.06, "Ge24": -0.04, "Si295": 0.93, "H298": -0.1, "mean of all atoms": 0.04}, "moments_muB": {"cell": 0.0, "Ge24": -0.43, "Ge23": 0.41}, "gap_eV": {"r²SCAN+rVV10": 0.97, "HSE06-D3(BJ)": 1.28}, "dipole_e_Å": 0.39}, {"state": "the path's end", "is": "a minimum", "energy_eV": -2.14, "lengths_Å": {"Si295–Ge23": 2.37, "H298–Ge24": 1.53, "Si295–H298": 3.68}, "stiff_vibrations_per_cm": [2076, 2226], "bonded_neighbours_Å": {"Ge23": "Si295 2.37, Si55 2.42, Si54 2.43, Si27 2.55", "Ge24": "H298 1.53, Si55 2.42, Si56 2.43, Si28 2.55", "Si295": "H299 1.48, Cl296 2.06, Cl297 2.06, Ge23 2.37", "H298": "Ge24 1.53"}, "loewdin_charges_e": {"Ge23": -0.1, "Ge24": 0.05, "Si295": 0.82, "H298": -0.01, "mean of all atoms": 0.04}, "gap_eV": {"r²SCAN+rVV10": 1.43, "HSE06-D3(BJ)": 1.86}, "dipole_e_Å": 0.35}]}, "structures": {"about": "Positions in Å of the reacting groups and the atoms that hold them, with the vacuum along +z. The slab is periodic in its plane, so two bonded atoms may be printed a cell apart. The minima and saddles are r²SCAN+rVV10's.", "the path's start": "Ge23 7.69 10.63 13.76; Ge24 11.53 10.64 13.74; Si27 7.75 13.20 13.57; Si28 11.47 13.20 13.57; Si54 5.73 9.86 12.54; Si55 9.61 9.80 12.53; Si56 13.50 9.85 12.54; Si295 9.38 9.73 16.71; Cl296 9.50 7.91 15.77; Cl297 10.78 9.82 18.19; H298 9.69 10.79 15.73; H299 8.04 9.85 17.32", "the path's end": "Ge23 7.70 10.65 13.75; Ge24 11.53 10.62 13.78; Si27 7.75 13.19 13.56; Si28 11.47 13.16 13.58; Si54 5.73 9.86 12.55; Si55 9.62 9.84 12.51; Si56 13.48 9.87 12.55; Si295 7.93 9.96 16.00; Cl296 8.92 8.15 16.07; Cl297 9.05 11.38 16.98; H298 11.52 10.10 15.22; H299 6.68 9.79 16.78"}, "run_times": ["relaxations with the learned potential PET-MAD and D3(BJ) (294 atoms): 78 s on 8 vCPUs (AMD EPYC).", "r²SCAN+rVV10 relaxation in our DFT code, with the learned potential PET-MAD choosing the steps, 2 runs (294 atoms): 285 to 682 s each on 16 vCPUs (AMD EPYC, Intel Xeon).", "a run of our DFT code that needed more memory, 2 runs (294 atoms): 224 to 692 s each on 16 vCPUs (AMD EPYC, Intel Xeon).", "r²SCAN+rVV10 single point in our DFT code, with a search for lower electronic states, 9 runs (294 to 299 atoms): 326 to 692 s each on 32 vCPUs (AMD EPYC, Intel Xeon).", "search for the step's paths with the learned potential PET-MAD and D3(BJ) (299 atoms): 3,838 s on 16 vCPUs (AMD EPYC).", "r²SCAN+rVV10 relaxation in our DFT code, with the learned potential PET-MAD choosing the steps, 5 runs (294 to 299 atoms): 434 to 1,857 s each on 32 vCPUs (AMD EPYC, Intel Xeon).", "r²SCAN+rVV10 relaxation of a molecule in our DFT code, with the learned potential PET-MAD choosing the steps (5 atoms): 17 s on 8 vCPUs (AMD EPYC).", "r²SCAN+rVV10 single point of a molecule in our DFT code, with a search for lower electronic states (5 atoms): 21 s on 8 vCPUs (AMD EPYC).", "r²SCAN+rVV10 search for saddles and their ends in our DFT code, with the learned potential PET-MAD choosing the steps (299 atoms): 10,361 s on 32 vCPUs (AMD EPYC).", "rev-vdW-DF2 single point of a molecule in our DFT code, with a search for lower electronic states (5 atoms): 11 s on 8 vCPUs (AMD EPYC).", "RPBE single point of a molecule in our DFT code, with a search for lower electronic states (5 atoms): 7 s on 8 vCPUs (AMD EPYC).", "HSE06-D3(BJ) single point of a molecule in our DFT code, with a search for lower electronic states (5 atoms): 16 s on 8 vCPUs (AMD EPYC).", "rev-vdW-DF2 single point in our DFT code, with a search for lower electronic states (294 atoms): 320 s on 32 vCPUs (AMD EPYC).", "RPBE single point in our DFT code, with a search for lower electronic states (294 atoms): 316 s on 32 vCPUs (AMD EPYC).", "HSE06-D3(BJ) single point in our DFT code, with a search for lower electronic states (294 atoms): 49 s on one H200.", "rev-vdW-DF2 single points on 2 structures in our DFT code, with a search for lower electronic states (299 atoms): 630 s on 32 vCPUs (AMD EPYC).", "RPBE single points on 2 structures in our DFT code, with a search for lower electronic states (299 atoms): 707 s on 32 vCPUs (AMD EPYC).", "HSE06-D3(BJ) single points on 2 structures in our DFT code, with a search for lower electronic states (299 atoms): 96 s on one H200.", "r²SCAN+rVV10 force constants by finite differences in our DFT code (299 atoms): 3,779 s on 16 vCPUs (AMD EPYC).", "r²SCAN+rVV10 force constants by finite differences in our DFT code (5 atoms): 58 s on 8 vCPUs (AMD EPYC).", "r²SCAN+rVV10 force constants by finite differences in our DFT code, 2 runs (294 to 299 atoms): 4,472 to 11,218 s each on 32 vCPUs (AMD EPYC, Intel Xeon)."]}